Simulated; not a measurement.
{"formula": "Sn4As6P", "space_group": "Cc", "property": "electric field gradients and quadrupole couplings", "method": {"name": "r²SCAN+rVV10", "program": "dft", "known_error": "In our tests on 74 crystals, 83 quadrupole couplings of various elements lay typically 10% from the measured ones, and within 25% four times in five, though small ones can be far off."}, "notes": ["The gradients are for atoms at rest. Vzz is the tensor's principal value of largest size. A coupling is the size of eQVzz/h, for the isotope's tabulated quadrupole moment Q (Stone, IAEA, INDC(NDS)-0833, 2021). A site's number counts its element's sites in the structure's order.", "Spin–orbit coupling is left out, which can move the gradients at and beside Sn. In our tests it moved some heavy elements' by next to nothing, and Bi's in Bi₂Se₃ by over half."], "caution": "Some of these results are doubtful; see the notes after them.", "values": {"sites": {"Sn1": {"Vzz_1e21_V_per_m2": -3.71, "asymmetry": 0.77}, "Sn2": {"Vzz_1e21_V_per_m2": -5.51, "asymmetry": 0.86}, "Sn3": {"Vzz_1e21_V_per_m2": -3.81, "asymmetry": 0.7}, "Sn4": {"Vzz_1e21_V_per_m2": -4.36, "asymmetry": 0.49}, "As1": {"Vzz_1e21_V_per_m2": 13.5, "asymmetry": 0.95, "Vzz_axis": "at 22° to its shortest bond (to P)", "isotope": "75As", "quadrupole_coupling_size_MHz": 101, "highest_NQR_line_MHz": 57.8}, "As2": {"Vzz_1e21_V_per_m2": -13.9, "asymmetry": 0.95, "Vzz_axis": "at 86° to its shortest bond (to P)", "isotope": "75As", "quadrupole_coupling_size_MHz": 105, "highest_NQR_line_MHz": 59.8}, "As3": {"Vzz_1e21_V_per_m2": 15.8, "asymmetry": 0.49, "Vzz_axis": "towards a neighbouring P", "isotope": "75As", "quadrupole_coupling_size_MHz": 119, "highest_NQR_line_MHz": 61.6}, "As4": {"Vzz_1e21_V_per_m2": -7.16, "asymmetry": 0.34, "Vzz_axis": "at 48° to its shortest bond (to Sn)", "isotope": "75As", "quadrupole_coupling_size_MHz": 53.8, "highest_NQR_line_MHz": 27.4}, "As5": {"Vzz_1e21_V_per_m2": 15.6, "asymmetry": 0.4, "Vzz_axis": "towards a neighbouring P", "isotope": "75As", "quadrupole_coupling_size_MHz": 117, "highest_NQR_line_MHz": 60.2}, "As6": {"Vzz_1e21_V_per_m2": 7.15, "asymmetry": 0.51, "Vzz_axis": "towards a neighbouring Sn", "isotope": "75As", "quadrupole_coupling_size_MHz": 53.8, "highest_NQR_line_MHz": 28.0}, "P": {"Vzz_1e21_V_per_m2": 0.83, "asymmetry": 0.46}}}, "structure": {"cell": {"a": 13.656, "b": 7.16, "c": 12.943, "beta": 114.2}, "sites": [["Sn", "4a", 0, 0.0687, 0], ["Sn", "4a", 0.1257, 0.2564, 0.3317], ["Sn", "4a", 0.3077, 0.4094, 0.6986], ["Sn", "4a", 0.3246, 0.1246, 0.0078], ["As", "4a", 0.1037, 0.4936, 0.6718], ["As", "4a", 0.1352, 0.2894, 0.9529], ["As", "4a", 0.1568, 0.0138, 0.703], ["As", "4a", 0.3208, 0.2567, 0.5111], ["As", "4a", 0.3859, 0.2307, 0.2238], ["As", "4a", 0.4476, 0.2377, 0.8896], ["P", "4a", 0.0678, 0.2405, 0.761]], "relaxed_in": "r²SCAN+rVV10", "starting_structure": "a calculated one from the Alexandria database"}, "ground_state": {"method": "r²SCAN+rVV10", "program": "dft", "energy_above_hull_meV_per_atom": 109, "magnetic_order": "none"}, "notes_on_the_results": {"notes": ["By Löwdin's projections, As2's p orbital along the axis of Vzz holds 1.35 electrons, and the two across it 1.05 each on average; As3's p orbital along the axis of Vzz holds 0.98 electrons, and the two across it 1.25 each on average; As5's p orbital along the axis of Vzz holds 0.96 electrons, and the two across it 1.25 each on average. These counts move charge from anions to cations, so they compare only between sites with like neighbours, and to about 0.03 electron. In our tests such counts followed large changes of a gradient, but not always those of about 10%.", "At Sn1, Sn2, Sn3, Sn4 and P, a coarser mesh of k-points may change the gradient by up to a quarter, or by 0.04 × 10²¹ V/m² where it is small.", "Where the asymmetry is near 1, Vzz's sign and axis say little."]}, "run_times": {"this_property": ["r²SCAN+rVV10 single point with electric field gradients, 2 runs (22 atoms): 76 s (192 k-points) and 1.8 min (375 k-points) on 16 vCPUs (AMD EPYC).", "r²SCAN+rVV10 single point (22 atoms, 192 k-points): 99 s on 16 vCPUs (AMD EPYC).", "Together these used 75 vCPU-minutes."]}}